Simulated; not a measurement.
{"formula": "Rb4HgPu3S8", "space_group": "R-3m", "property": "band gap", "method": {"name": "HSE06, without phonons or spin–orbit coupling", "program": "dft"}, "notes": ["HSE06 exaggerates a metal's splitting of the spins, and can make a half-metal of one that really has no such gap, or no moments.", "The calculation keeps the crystal's symmetry, so it could miss a gap that needs orbitals or charges to order, or atoms to pair.", "The remaining notes are on the crystal's structure and ground state.", "A partly filled 5f shell has several states in r²SCAN, and a calculation can end in one that is up to 0.1 eV per atom above the lowest, with another gap and another ranking of the magnetic orders.", "r²SCAN+rVV10 can give a metal moments that are too large, or that the real one lacks, and can choose the wrong order."], "caution": "Some of these results are doubtful; see the notes after them.", "structure": {"cell": {"a": 8.207, "c": 22.724}, "sites": [["Rb", "3a", 0, 0, 0], ["Rb", "9e", 0.5, 0, 0], ["Hg", "3b", 0, 0, 0.5], ["Pu", "9d", 0.5, 0, 0.5], ["S", "6c", 0, 0, 0.2322], ["S", "18h", 0.164, 0.836, 0.102]], "relaxed_in": "r²SCAN+rVV10", "starting_structure": "a calculated one from the Alexandria database"}, "values": {"band_gap_eV": 0.0, "gap_of_one_spin_eV": 2.12}, "ground_state": {"method": "r²SCAN+rVV10", "program": "dft", "energy_above_hull_meV_per_atom": 32, "band_gap_eV": 0.0, "band_gap_with_spin_orbit_eV": 0.0, "magnetic_order": "ferromagnetic", "kind_of_order_is_decided_in_this_method": false}, "notes_on_the_results": {"notes": ["It is a half-metal in HSE06: the minority spin has a gap of 2.12 eV, with the Fermi level about 0.7 eV above the gap's lower edge.", "In r²SCAN+rVV10 it is a half-metal too.", "The remaining notes are on the crystal's structure and ground state.", "The ground state's moments on plutonium are the spins alone, without the orbital moments that spin–orbit coupling brings. The real moments on plutonium, and their order, may be quite different, or they may vanish.", "The magnetic order is undecided, since the lowest states are too close to rank with confidence.", "The ground state's Fermi level lies less than 0.1 eV below a gap of about 0.3 eV, with 1 hole between them for every 16 atoms. r²SCAN puts the filled 5f levels of plutonium too high and the empty ones too low, which can close a gap, and then makes its magnetic order unreliable.", "Spin–orbit coupling takes the ground state's density of states at the Fermi level from 0.58 to 0.74 per eV per atom. So large a change may come from a sharp peak, and is then unreliable."], "on_the_method": {"known_error": "In our tests HSE06 and r²SCAN disagreed on which magnets are half-metals, as on Co₂MnSi and Co₂FeSi, and we have no test of one spin's gap against measurement."}}, "run_times": {"this_property": ["HSE06 single point with band energies (16 atoms, 50 k-points, bands at 4 k-points, spin-polarised): 15 min on 16 vCPUs (Intel Xeon).", "HSE06 single point with band energies (16 atoms, 50 k-points, bands at 4 k-points, spin-polarised): 7.0 min on 32 vCPUs (Intel Xeon).", "PBEsol+U single point, 3 runs (16 atoms, 9 k-points, spin-polarised): 17 to 32 s each on 4 vCPUs (Intel Xeon), summing to 76 s.", "PBEsol+U search for the lowest filling of the orbitals (16 atoms, 9 k-points, spin-polarised, light settings): 22 s on 4 vCPUs (Intel Xeon).", "Together these used 7.9 vCPU-hours."]}}